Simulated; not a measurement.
{"formula": "Ag3CuSe3", "space_group": "C2/m", "property": "band gap", "method": {"name": "HSE06, without phonons or spin–orbit coupling", "program": "dft", "known_error": "In our tests HSE06 closed several narrow gaps, of up to 0.3 eV, and an optical one of 0.75 eV. A zero can also be false where the real crystal has a lower symmetry."}, "notes": ["The calculation keeps the crystal's symmetry, so it could miss a gap that needs orbitals or charges to order, or atoms to pair."], "values": {"band_gap_eV": 0.0}, "structure": {"cell": {"a": 7.582, "b": 12.041, "c": 6.646, "beta": 106.8}, "sites": [["Ag", "4g", 0, 0.1682, 0], ["Ag", "4h", 0, 0.297, 0.5], ["Ag", "4i", 0.4654, 0, 0.2229], ["Cu", "4i", 0.161, 0, 0.6287], ["Se", "4i", 0.1292, 0, 0.2548], ["Se", "8j", 0.1938, 0.3239, 0.2449]], "relaxed_in": "r²SCAN", "starting_structure": "a calculated one from the Alexandria database"}, "ground_state": {"method": "r²SCAN", "program": "dft", "energy_above_hull_meV_per_atom": 80, "band_gap_eV": 0.0, "magnetic_order": "none"}, "run_times": {"this_property": ["HSE06 single point with band energies (14 atoms, 60 k-points, bands at 10 k-points): 1.9 min on 16 vCPUs (Intel Xeon).", "HSE06 single point (14 atoms, 60 k-points): 54 s on 16 vCPUs (Intel Xeon).", "Together these used 45 vCPU-minutes."]}}